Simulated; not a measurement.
{"formula": "Ca3Ni7Zn2", "space_group": "R-3m", "property": "phonon-limited electrical resistivity", "method": {"name": "Harmonic phonons and their coupling to the electrons by linear response in r²SCAN, without spin–orbit coupling, and then the Boltzmann equation, whose result our own script scales to the converged plasma energy", "program": "dft", "known_error": "In our tests it gave 0.35 to 1.6 times the measured resistivities of 37 compounds, and typically 0.85 times."}, "notes": ["The mesh of phonons stands for a supercell 14 Å wide. The electrons' smearing of 0.4 eV, with which the phonons were calculated, can hide a weak charge-density wave. For the sums over the Fermi surface, the phonons and their coupling were interpolated onto a much denser mesh.", "The resistivity that is given without an axis is the inverse of the conductivity's mean over directions, the mean free path is a mean too, and the plasma energy a root mean square.", "Spin fluctuations are left out, and if they are strong here they would add to the resistivity.", "In our tests on 20 superconductors, λ in r²SCAN was typically 1.5 times the value inferred from experiment."], "caution": "Some of these results are doubtful; see the notes after them.", "values": {"resistivity_300K_microohm_cm": 35, "resistivity_by_axis_300K_microohm_cm": {"a": 31, "c": 44}, "resistivity_rise_300K_percent_per_K": 0.36, "resistivity_77K_microohm_cm": 5.1, "resistivity_of_8nm_wire_along_best_of_three_axes_300K_microohm_cm": 48, "current_weighted_mean_free_path_300K_nm": 5.8, "drude_lifetime_300K_fs": 19, "electronic_thermal_conductivity_by_wiedemann_franz_300K_W_per_m_K": 21, "plasma_energy_eV": 2.7, "plasma_energy_by_axis_eV": {"a": 2.8, "c": 2.5}, "root_mean_square_fermi_speed_1e6_m_per_s": 0.24, "states_of_both_spins_at_fermi_level_per_eV_per_atom": 0.74, "electron_phonon_coupling_lambda": 0.23, "transport_electron_phonon_coupling": 0.23, "phonon_energy_below_which_half_of_the_transport_coupling_lies_meV": 19, "phonon_energy_below_which_half_of_the_resistivity_at_77K_lies_meV": 17}, "structure": {"cell": {"a": 5.072, "c": 23.856}, "sites": [["Ca", "3a", 0, 0, 0], ["Ca", "6c", 0, 0, 0.1405], ["Ni", "3b", 0, 0, 0.5], ["Ni", "18h", 0.165, 0.835, 0.4156], ["Zn", "6c", 0, 0, 0.3328]], "relaxed_in": "r²SCAN", "starting_structure": "a calculated one from the Alexandria database"}, "ground_state": {"method": "r²SCAN", "program": "dft", "energy_above_hull_meV_per_atom": 0, "magnetic_order": "none"}, "notes_on_the_results": {"notes": ["In μΩ cm, the resistivity is 1207 times the transport coupling, λ_tr, over the square of the plasma energy in eV, times 0.95 for how fully 300 K excites the phonons, and times 0.94 for the rest: the current favours the states that scatter least, and the bands change within kT of the Fermi level. The rise with temperature and the value at 77 K are by Ziman's formula, which at 77 K lay 10 to 80% above the full Boltzmann equation in our tests.", "The wire is a square one along a, the best of three directions at right angles, whose walls scatter every electron diffusely. Wires in other directions may differ: in our two tests on cubic metals, they gave up to 7% more in NiAl, and about twice as much in ReO₃.", "The mean free path isn't scaled to the converged plasma energy, and its convergence with the mesh for the Fermi surface wasn't checked. With an eighth of the points on the mesh for the Fermi surface, the resistivity comes out 3% lower, and changes by up to 4% along single directions, and the wire's differs by 1%. The full mesh's density of states is within 3% of the converged one. The phonons' own mesh wasn't refined. At q = (0, 0, 1.5) and q = (0.5, 0, 0.5) in the reciprocal axes of the cell that is given, where a distortion would double the primitive cell, the phonons are merely interpolated, so an instability there could be missed."]}, "run_times": {"this_property": ["r²SCAN single point, 2 runs (12 atoms): 7 s (64 k-points) and 25 s (500 k-points) on 4 vCPUs (Intel Xeon).", "r²SCAN relaxation (12 atoms, 256 k-points, 2 steps): 9 s on 16 vCPUs (Intel Xeon).", "r²SCAN DFPT electron–phonon coupling with its ground state, Boltzmann resistivity and Eliashberg equations (12 atoms, 128 k-points, 16-point q-mesh, 3,456-point fine k- and q-mesh): 30 min on 60 vCPUs (Intel Xeon).", "Together these used 31 vCPU-hours."]}}